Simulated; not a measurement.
{"formula": "TlBiF4", "space_group": "P2_1/m", "property": "Bader charges", "method": {"name": "r²SCAN, with Bader's analysis of the density", "program": "our DFT code", "known_error": "In our tests on over 100 crystals, our DFT code's and VASP's mean charges of an element differed by 0.01 e in the median, and by about 0.3 e at most, in perchlorates, where our DFT code's match a calculation with all the electrons."}, "notes": ["A Bader charge is not an oxidation state: in a salt it's usually smaller, and in an alloy it also counts how the atoms share the space.", "Our own script averages the atoms' charges, and gives any maximum of the density on a bond between two like atoms of a non-metal or metalloid to those atoms.", "The values leave out spin–orbit coupling.", "The remaining notes are on the crystal's structure and ground state.", "Without spin–orbit coupling, the gap in r²SCAN of a compound of Pb, Bi or Po can be far wider than the real one, as it is in PbTe and Bi₂Te₃.", "With spin–orbit coupling a gap in r²SCAN is usually too narrow, so it needn't be nearer the real one than the gap without."], "structure": {"cell": {"a": 6.321, "b": 3.726, "c": 8.386, "beta": 97.01}, "sites": [["Tl", "2e", 0.2464, 0.25, 0.1037], ["Bi", "2e", 0.2608, 0.25, 0.6112], ["F", "2e", 0.4714, 0.25, 0.8502], ["F", "2e", 0.4804, 0.25, 0.3872], ["F", "2e", 0.8448, 0.25, 0.2485], ["F", "2e", 0.8786, 0.25, 0.5767]], "relaxed_in": "r²SCAN", "starting_structure": "a calculated one from the Materials Project"}, "values": {"mean_charges_e": {"Tl": 0.86, "Bi": 2.28, "F": -0.78}, "mean_basin_volumes_Å3": {"Tl": 28.5, "Bi": 15.7, "F": 13.5}}, "ground_state": {"method": "r²SCAN", "program": "our DFT code", "energy_above_hull_meV_per_atom": 0, "magnetic_order": "none"}, "run_times": {"this_property": ["Our DFT code, r²SCAN single point with Bader charges (12 atoms, 200 k-points): 39 s on 4 vCPUs (Intel Xeon)."]}}